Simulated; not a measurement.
{"formula": "AgSnO(PO4)", "space_group": "C2/c", "property": "Mössbauer parameters", "of": {"nucleus": "119Sn"}, "method": {"name": "r²SCAN", "program": "dft", "known_error": "In our tests its isomer shifts missed 27 measured ones by 0.12 mm/s on average, and its splittings were typically a quarter off, and too large for tin(II)."}, "notes": ["The parameters are for atoms at rest. Velocities are for the γ ray of 23.87 keV. The splitting has the sign of eQVzz, for the excited level's tabulated quadrupole moment Q of −132 mb (Stone, IAEA, INDC(NDS)-0833, 2021).", "The isomer shift is against CaSnO₃ or SnO₂, from the density at the nucleus by a straight line that is fitted to the measured shifts of 27 sites. How well it ranks similar crystals hasn't been tested.", "Spin–orbit coupling is left out, which can move the gradients at and beside Sn. In our tests it moved some heavy elements' by next to nothing, and Bi's in Bi₂Se₃ by over half.", "The remaining notes are on the crystal's structure and ground state.", "r²SCAN puts Cu's and Ag's filled d levels too high, so such a compound's gap is typically 0.8 to 1.5 eV too narrow, and can close."], "values": {"sites": {"Sn": {"isomer_shift_mm_per_s": 0.02, "quadrupole_splitting_mm_per_s": 2.01, "Vzz_1e21_V_per_m2": -23.6, "asymmetry": 0.42, "Vzz_axis": "towards a neighbouring O"}}}, "structure": {"cell": {"a": 6.944, "b": 8.795, "c": 7.253, "beta": 116.1}, "sites": [["Ag", "4e", 0, 0.3363, 0.25], ["Sn", "4a", 0, 0, 0], ["P", "4e", 0, 0.6818, 0.25], ["O", "4e", 0, 0.0827, 0.25], ["O", "8f", 0.0905, 0.2173, 0.6317], ["O", "8f", 0.1779, 0.4233, 0.9006]], "relaxed_in": "r²SCAN", "starting_structure": "a calculated one from the Alexandria database"}, "ground_state": {"method": "r²SCAN", "program": "dft", "energy_above_hull_meV_per_atom": 30, "magnetic_order": "none"}, "notes_on_the_results": {"notes": ["By Löwdin's projections, Sn's valence shell holds 0.79 s and 1.42 p electrons, of which the p orbital along the axis of Vzz holds 0.48 electrons, and the two across it 0.47 each on average. These counts move charge from anions to cations, so they compare only between sites with like neighbours, and to about 0.03 electron. In our tests an imbalance of under 0.2 electron followed the gradient poorly. In a few test crystals an s electron was worth about +3.6 mm/s of shift, and a p electron −0.4."]}, "run_times": {"this_property": ["r²SCAN single point with electric field gradients (16 atoms, 180 k-points): 20 s on 4 vCPUs (AMD EPYC).", "r²SCAN single point (16 atoms, 180 k-points): 34 s on 4 vCPUs (AMD EPYC).", "Together these used 3.6 vCPU-minutes."]}}